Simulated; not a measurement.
{"formula": "Sr2IrZn", "space_group": "R3m", "property": "one free layer's structure and bands, and the energy to peel it off the crystal", "method": {"name": "r²SCAN+rVV10", "program": "dft", "known_error": "In our tests its exfoliation energies lay within the wide scatter of measurements for three crystals and 35% under the one measurement for a fourth, and of gapless layers only graphene has been compared, whose work function it put 0.3 eV too low."}, "notes": ["Those differ slightly, which adds to the error of any difference between the runs, and can by itself fail a check.", "The layer's values leave out spin–orbit coupling.", "The layer was relaxed with about 14 Å of vacuum between its images, keeping its symmetry, and wasn't tested for distortions or unstable vibrations. Its cell is converged to about 0.3% by its stress, with any steps made between relaxations in fixed cells.", "The space group and the ground state are the bulk crystal's, as are the sizes of the errors in the later notes, though their warnings about the method hold for the layer too."], "caution": "Some of these results are doubtful; see the notes after them.", "values": {"exfoliation_energy_meV_per_Å2": 36.2, "exfoliation_energy_meV_per_atom": 146, "layer_band_gap_eV": 0.0, "layer_states_at_fermi_level_per_eV_per_atom": 0.72, "layer_work_function_eV": 3.02, "layer_magnetic_order": "none", "layer_thickness_between_outermost_nuclei_Å": 3.85, "layer_strain_when_freed_percent": 0.7, "layer_spacing_in_the_crystal_Å": 7.9, "shortest_contact_between_layers_Å": 4.66}, "structure": {"free_layer": {"layer_group_in_its_standard_setting": "p-6m2", "cell": {"a": 4.351, "b": 4.351, "gamma": 120.0}, "columns": ["element", "x", "y", "height_Å"], "atoms": [["Sr", 0.0, 0.0, -1.925], ["Sr", 0.0, 0.0, 1.925], ["Ir", 0.3333, 0.6667, 0.0], ["Zn", 0.6667, 0.3333, 0.0]], "relaxed_in": "r²SCAN+rVV10"}, "bulk_crystal": {"cell": {"a": 4.321, "c": 23.703}, "sites": [["Sr", "3a", 0, 0, 0], ["Sr", "3a", 0, 0, 0.1671], ["Ir", "3a", 0, 0, 0.4168], ["Zn", "3a", 0, 0, 0.7503]], "relaxed_in": "r²SCAN+rVV10", "starting_structure": "a calculated one from the Open Quantum Materials Database"}}, "ground_state": {"method": "r²SCAN+rVV10", "program": "dft", "energy_above_hull_meV_per_atom": 0, "magnetic_order": "none"}, "notes_on_the_results": {"notes": ["The shortest contact between the crystal's layers is Sr–Sr, which may be partly a chemical bond, unlike those in the van der Waals crystals of our tests."]}, "run_times": {"this_property": ["r²SCAN+rVV10 single point (4 atoms, 1,521 k-points): 43 s on 4 vCPUs (AMD EPYC).", "r²SCAN+rVV10 single point (4 atoms, 1,521 k-points): 28 s on 16 vCPUs (AMD EPYC).", "r²SCAN+rVV10 single point, 4 runs (4 atoms, 169 k-points, cell with vacuum): from 17 s to 62 s (spin-polarised) on 4 vCPUs (AMD EPYC), summing to 2.5 min.", "r²SCAN+rVV10 relaxation in a fixed cell, 3 runs (4 atoms, 169 k-points, cell with vacuum, 4 steps): 55 to 84 s each on 4 vCPUs (AMD EPYC), summing to 3.5 min.", "r²SCAN+rVV10 single point with band energies (4 atoms, 169 k-points, bands at 90 k-points, cell with vacuum): 32 s on 4 vCPUs (AMD EPYC).", "Together these used 36 vCPU-minutes."]}}